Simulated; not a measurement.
{"formula": "RbK2PbF8", "space_group": "P2/m", "property": "magnetic ordering temperature, exchange couplings and magnons", "method": {"name": "r²SCAN linear response, with a classical Monte Carlo", "program": "The DFT code and UppASD 6.0.2", "known_error": "Our tests had too few crystals with such spins to give its error."}, "notes": ["The spins are turned slightly, with all the electrons free to relax, and the energy is mapped on E = −Σ J e·e over pairs of unit vectors, so a positive J favours parallel spins.", "The response is on a k-mesh of 45 points, with 252 empty bands and a smearing of 0.05 eV.", "The Curie–Weiss temperature is much rougher than an ordering temperature, and can have the wrong sign where couplings compete.", "With the same couplings, quantum spins S would have mean-field and Curie–Weiss temperatures (S + 1)/S times as large as these classical ones.", "An element's sites are numbered as they come in the structure.", "The values leave out spin–orbit coupling.", "The remaining notes are on the crystal's structure and ground state.", "Where the moments lie on non-metals, the gap in r²SCAN can be far narrower than a hybrid functional's.", "r²SCAN can choose the wrong magnetic order, or give one to a crystal that really has none."], "caution": "Some of these results are doubtful; see the notes after them.", "values": {"neel_temperature_K": null}, "structure": {"cell": {"a": 5.31, "b": 8.14, "c": 5.444, "beta": 92.19}, "sites": [["Rb", "1a", 0, 0, 0], ["K", "2l", 0.5, 0.2648, 0.5], ["Pb", "1b", 0, 0.5, 0], ["F", "2m", 0.1858, 0, 0.4957], ["F", "2n", 0.2137, 0.5, 0.327], ["F", "4o", 0.2272, 0.31, 0.8805]], "relaxed_in": "r²SCAN", "starting_structure": "a calculated one from the Alexandria database"}, "ground_state": {"method": "r²SCAN", "program": "dft", "energy_above_hull_meV_per_atom": 44, "magnetic_order": "antiferromagnetic"}, "notes_on_the_results": {"notes": ["None of the figures below is given as a value, since its spins lie on molecules or small clusters, whose atoms turn together, and the model takes each atom for a spin of its own.", "In this calculation it is an insulator. Its spins are F1 0.49 μB, with what they induce around them.", "The chief couplings in meV, each with the first atom's number of such neighbours and how their spins lie: F1–F1 +343.3 (1 at 1.98 Å, parallel), +1.4 (1 at 3.34 Å, opposed), −1.2 (2 at 5.31 Å, opposed), +0.06 (2 at 5.44 Å, opposed).", "All of one atom's couplings add up to: F1 +345 meV. In such a sum each counts as positive where it favours this order. The model fades them out between 7 and 14 Å, and each sum is of the faded ones, though the chief couplings are given whole. In the model, parallel spins lie 1.4 meV per spin above this order, with the structure held.", "This order isn't quite stable in the model, but cooling it in UppASD finds nothing that is lower by a thousandth of its energy.", "In a classical Monte Carlo (UppASD) it is disordered even at a twenty-fifth of the 1330 K of mean field, so no ordering temperature or magnons are given. Its couplings of over a twentieth of the strongest join the spins only into small groups. The Curie–Weiss temperature is +1320 K for these classical spins."]}, "run_times": {"this_property": ["r²SCAN single point (24 atoms, 32 k-points, spin-polarised, light settings): 10 s on 16 vCPUs (Intel Xeon).", "r²SCAN single point with exchange couplings (24 atoms, 45 k-points, spin-polarised): 4.3 min on 16 vCPUs (Intel Xeon).", "UppASD, classical Heisenberg Monte Carlo temperature scan with the model's ground state and spin waves (4 spins and 198 couplings per cell, supercells of some thousands of spins): 10 s on 16 vCPUs (AMD EPYC).", "Together these used 74 vCPU-minutes."]}}